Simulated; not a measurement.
{"formula": "Rb2WO2F4", "space_group": "C2/m", "property": "relaxed structure and formation energy", "method": {"name": "r²SCAN", "program": "dft", "known_error": "On oxides and halides in our tests, it missed measured formation enthalpies by 0.07 eV per atom and volumes by 1% on average. Its competing phases and elements may have used any of our builds. Put on one zero, their energies agreed within 0.13 meV per atom in nine of ten, but about one magnetic run in fifty ended in another state."}, "notes": ["A learned potential took the relaxation's first steps, and DFT finished it. No distortion of lower symmetry was looked for, except any that an order of spins or orbitals brings, so the crystal may be unstable against one.", "The values with spin–orbit coupling rest on a further run, with no atom moved. All the others leave it out.", "The hull is built from a list of measured and predicted phases of these elements, in the same method. Most of those were relaxed by a learned potential and then loosely by DFT, which in a few left the potential's cell as it was.", "In our tests the cohesive energies of 22 transition metals missed by 0.4 eV per atom on average, and a compound carries its elements' errors in proportion.", "The formation energy is relative to bcc Rb, bcc W, O₂ molecules and F₂ molecules.", "The relaxed crystal is itself among the listed phases, one from the Materials Project.", "The gap in r²SCAN is typically 20 to 30% too narrow, by our tests."], "structure": {"cell": {"a": 10.599, "b": 5.892, "c": 4.818, "beta": 91.46}, "sites": [["Rb", "4i", 0.3229, 0, 0.6937], ["W", "2a", 0, 0, 0], ["O", "4i", 0.1472, 0, 0.199], ["F", "8j", 0.0668, 0.2351, 0.7684]], "relaxed_in": "r²SCAN", "before_relaxation": {"source": "a calculated one from the Materials Project", "space_group": "C2/m", "cell": {"a": 10.67, "b": 6.14, "c": 4.98, "beta": 91.98}, "sites": [["Rb", "4i", 0.329, 0, 0.6861], ["W", "2a", 0, 0, 0], ["O", "4i", 0.145, 0, 0.2132], ["F", "8j", 0.0732, 0.2308, 0.779]]}}, "values": {"formation_energy_eV_per_atom": -2.757, "energy_above_hull_meV_per_atom": 134, "cohesive_energy_eV_per_atom": 4.83, "band_gap_eV": 2.86, "gap_is_direct": false, "least_direct_gap_eV": 2.88, "density_g_per_cm3": 5.11, "volume_Å3_per_atom": 16.71, "magnetic_order": "none", "formation_energy_with_spin_orbit_eV_per_atom": -2.751, "band_gap_with_spin_orbit_eV": 2.85, "least_direct_gap_with_spin_orbit_eV": 2.86, "dimensions_of_bonding": 3, "is_polar": false, "nearest_neighbours_Å": {"W–O": 1.81, "W–F": 1.92, "Rb–F": 2.98}, "neighbours": {"Rb": "8 F at 2.98 to 3.22 Å and 4 O (1 at 2.99, 2 at 3.01 and 1 at 3.10 Å) [RbF₈O₄ anticuboctahedron]", "W": "2 O at 1.81 Å and 4 F at 1.92 Å [WO₂F₄ octahedron]", "O": "1 W at 1.81 Å and 4 Rb (1 at 2.99, 2 at 3.01 and 1 at 3.10 Å)", "F": "1 W at 1.92 Å and 4 Rb at 2.98 to 3.22 Å"}, "shortest_distances_of_other_pairs_Å": {"Rb–W": 3.76, "Rb–Rb": 3.8}, "lowest_mixture_of_other_formulas": [{"formula": "Rb3WO3F3", "space_group": "R3", "share_of_atoms": 0.444, "formation_energy_eV_per_atom": -2.742, "structure_is_from": "OQMD"}, {"formula": "RbWO2F3", "space_group": "Imma", "share_of_atoms": 0.311, "formation_energy_eV_per_atom": -2.79, "structure_is_from": "OQMD"}, {"formula": "Rb2WF8", "space_group": "Imm2", "share_of_atoms": 0.244, "formation_energy_eV_per_atom": -3.016, "structure_is_by_analogy": true}], "energy_above_that_mixture_meV_per_atom": 67}, "notes_on_the_results": {"notes": ["The crystal lies 134 meV per atom above another structure of this formula, one built by analogy with a form of Rb₂MoO₂F₄, in space group Ama2. That structure has a formation energy of −2.891 eV per atom and 16.9 Å³ per atom, and is listed with 18 atoms in its primitive cell. On its own mesh of k-points, that structure's gap is 4.6 eV in r²SCAN.", "No moments survive from a start with parallel spins.", "The band gap is indirect, from a point near k = (0, 0.21, 0.5) to the zone-boundary point k = (1, 0, −0.5). The least direct gap lies at the zone-boundary point k = (0, 0, 0.5). Here k is in the reciprocal axes of the conventional cell."]}, "run_times": {"relaxation_and_ground_state": ["r²SCAN single point, 3 runs (9 atoms): from 8 s (48 k-points) to 19 s (256 k-points) on 4 vCPUs (Intel Xeon), summing to 40 s.", "r²SCAN relaxation (9 atoms, 72 k-points, 5 steps): 15 s on 4 vCPUs (Intel Xeon).", "r²SCAN single point with band energies, 2 runs (9 atoms, 72 k-points): 6 s (bands at 24 k-points) and 10 s (bands at 122 k-points) on 4 vCPUs.", "r²SCAN+SOC single point with band energies (9 atoms, 48 k-points, bands at 12 k-points): 5 s on 16 vCPUs (Intel Xeon).", "Together these used 6.1 vCPU-minutes."]}}